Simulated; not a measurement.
{"material": "amorphous Ba₀.₆Zr₀.₄O₁.₄ on GaN", "family": "amorphous insulators on GaN and silicon carbide", "design": {"channel": "GaN", "host": "Ba", "guest": "Zr", "share": 0.4, "nitrogen": 0}, "what": "one cell of amorphous Ba₀.₆Zr₀.₄O₁.₄", "formula": "Ba24Zr16O56", "method": "Quenched from the melt with the learned potential PET-MAD, which also gave the vibrations, and relaxed with its cell in r²SCAN (our DFT code). The gap with vibrations is from one snapshot, so its difference from the gap at rest is noisy. A gap is at Γ. It passes over one filled level for every 20 anions, and up to as many empty ones that are spread over fewer than ten atoms. The optical permittivity is from r²SCAN in VASP.", "check_against_measurements": {"summary": "Barriers for holes were compared with 18 photoemission values from three groups, mostly of simple oxides on GaN. A change of insulator within one group's values was 0.63 eV off, against 1.03 eV for predicting no change, but among the metal oxides alone it was hardly better than predicting no change. Barriers for electrons failed the same check (1.6 eV off, no better than no change), and oxynitrides, the interface's own dipole and the other properties are unchecked.", "properties": {"barrier for holes": {"bar": "missed, with an error in a change of 0.63 eV, where 0.5 was allowed and predicting no change gives 1.03", "least_change_taken_as_resolved": "0.65 eV"}}, "failed": {"barrier for electrons": "an error in a change of 1.63 eV, against a bar of 0.50 and 1.60 for predicting no change"}}, "known_limit": "Against 12 measured cases on GaN and SiC, ten of this method's conduction edges were within about 0.8 eV, as often high as low. MgO's was about 3 eV too low, and that of an oxide of Al and Ti 1.5 eV too high. So a change in the barrier for electrons between insulators was no better than predicting none.", "caveats": ["By our own rule, a cell is partly crystallised if its cations' strongest Bragg peak is over half a perfect crystal's. Glassy ones have 0.15 to 0.4 of it, and some lie between.", "The hybrid's gaps of these glasses can miss those of real films by about 2 eV either way. Silica's is 9.9 eV against a measured 8.9 (Afanas'ev and Stesmans, 2000), and MgO's barriers on GaN are 2.3 eV for holes and 0.1 for electrons, against a measured 1.2 and 2.8 (Supardan and colleagues, 2019)."], "quench_ps": 13.8, "partly_crystallised": false, "density_g_cm3": 5.131, "optical_permittivity_zz": 3.606, "gap_ev": {"r2scan": 3.616, "hse06": 4.517, "dielectric_dependent_pbe0": 5.476, "dielectric_dependent_pbe0_with_vibrations": 5.42}, "cations": {"Ba": {"anions_around": 5.5, "median_bond_angstrom": 2.699}, "Zr": {"anions_around": 5.438, "median_bond_angstrom": 2.066}}, "largest_force_left_ev_angstrom": 0.046, "structure_from_learned_potential": {"lattice_angstrom": [[12.347, 0.0, 0.0], [0.0, 12.347, 0.0], [0.0, 0.0, 12.347]], "sites_fractional": [["O", 0.1579, 0.1075, 0.0754], ["O", 0.1564, 0.3254, 0.5139], ["Ba", 0.3824, 0.6235, 0.7385], ["Ba", 0.0989, 0.7803, 0.5259], ["O", 0.9201, 0.9358, 0.9467], ["Zr", 0.3914, 0.8912, 0.2039], ["Zr", 0.7161, 0.2715, 0.3695], ["O", 0.2928, 0.8983, 0.0656], ["Ba", 0.4121, 0.7556, 0.4685], ["Ba", 0.3216, 0.9811, 0.6861], ["O", 0.0396, 0.0826, 0.2958], ["Zr", 0.8441, 0.7083, 0.3381], ["O", 0.2882, 0.8316, 0.3076], ["Ba", 0.1145, 0.9177, 0.1967], ["Zr", 0.8813, 0.8142, 0.0421], ["O", 0.5155, 0.4213, 0.7362], ["Ba", 0.8625, 0.638, 0.6953], ["O", 0.4375, 0.5361, 0.4157], ["O", 0.5101, 0.9073, 0.8288], ["O", 0.8327, 0.6064, 0.4665], ["Zr", 0.4171, 0.8207, 0.9536], ["O", 0.9473, 0.6135, 0.2626], ["Zr", 0.5941, 0.8376, 0.6899], ["Ba", 0.9742, 0.2318, 0.1597], ["Zr", 0.2603, 0.3403, 0.1085], ["O", 0.7621, 0.4527, 0.665], ["Ba", 0.5139, 0.5099, 0.2254], ["O", 0.9046, 0.2094, 0.9453], ["O", 0.2981, 0.7689, 0.8692], ["O", 0.2791, 0.4542, 0.6663], ["Zr", 0.7518, 0.1936, 0.9114], ["O", 0.5501, 0.9007, 0.256], ["Ba", 0.8661, 0.952, 0.7396], ["Ba", 0.9212, 0.051, 0.4447], ["Zr", 0.6348, 0.7745, 0.1733], ["Zr", 0.827, 0.3035, 0.6146], ["O", 0.1991, 0.3896, 0.974], ["Ba", 0.2506, 0.4804, 0.3708], ["O", 0.6759, 0.3326, 0.9441], ["O", 0.9179, 0.1613, 0.6478], ["Zr", 0.6755, 0.6865, 0.9226], ["Ba", 0.6709, 0.9185, 0.4184], ["Ba", 0.333, 0.2805, 0.8211], ["Ba", 0.0174, 0.3862, 0.8751], ["O", 0.4781, 0.9892, 0.0262], ["O", 0.98, 0.3749, 0.6341], ["O", 0.8513, 0.6877, 0.9541], ["O", 0.7344, 0.2589, 0.7525], ["O", 0.0659, 0.5589, 0.7526], ["O", 0.5602, 0.6964, 0.6228], ["O", 0.3548, 0.0512, 0.2168], ["O", 0.7171, 0.7833, 0.7946], ["O", 0.4105, 0.1754, 0.6543], ["O", 0.1225, 0.08, 0.546], ["Ba", 0.4327, 0.3497, 0.5567], ["Ba", 0.5467, 0.1449, 0.1865], ["O", 0.6914, 0.0583, 0.8252], ["O", 0.6691, 0.3021, 0.5296], ["Zr", 0.3112, 0.0713, 0.0384], ["O", 0.9733, 0.4354, 0.0655], ["O", 0.5764, 0.3249, 0.3018], ["O", 0.8009, 0.8115, 0.193], ["O", 0.6663, 0.6997, 0.3201], ["Zr", 0.6616, 0.4097, 0.7915], ["Zr", 0.1261, 0.4737, 0.6274], ["O", 0.812, 0.3443, 0.2584], ["O", 0.3232, 0.4712, 0.1726], ["O", 0.2845, 0.0697, 0.8813], ["O", 0.652, 0.6357, 0.0881], ["O", 0.3726, 0.2286, 0.0599], ["O", 0.7155, 0.5429, 0.8642], ["O", 0.4987, 0.9227, 0.5817], ["O", 0.5143, 0.6979, 0.8955], ["O", 0.6841, 0.8438, 0.0161], ["O", 0.6831, 0.1033, 0.0329], ["Ba", 0.0688, 0.0804, 0.8959], ["Ba", 0.5997, 0.1173, 0.6376], ["O", 0.9991, 0.8063, 0.6969], ["O", 0.7047, 0.113, 0.3546], ["O", 0.7132, 0.9185, 0.615], ["Ba", 0.0968, 0.7406, 0.8556], ["O", 0.1595, 0.322, 0.2359], ["Ba", 0.7829, 0.4668, 0.0874], ["Ba", 0.0888, 0.5771, 0.1206], ["Zr", 0.6201, 0.9776, 0.947], ["Ba", 0.2108, 0.1513, 0.3622], ["O", 0.9053, 0.8377, 0.4072], ["O", 0.0329, 0.7732, 0.0753], ["O", 0.2823, 0.7723, 0.6114], ["O", 0.4689, 0.7685, 0.1103], ["Ba", 0.9587, 0.4461, 0.3902], ["O", 0.1115, 0.5677, 0.5004], ["O", 0.1346, 0.2347, 0.7608], ["Zr", 0.0755, 0.217, 0.616], ["Ba", 0.6406, 0.5458, 0.5048], ["O", 0.868, 0.2698, 0.4597]]}, "structure_after_r2scan": {"lattice_angstrom": [[12.054, -0.018, 0.458], [-0.018, 12.215, 0.268], [0.458, 0.268, 12.444]], "sites_fractional": [["O", 0.1366, 0.0907, 0.0809], ["O", 0.1969, 0.3324, 0.5307], ["Ba", 0.3782, 0.5475, 0.8296], ["Ba", 0.0912, 0.7894, 0.4953], ["O", 0.8309, 0.9854, 0.9312], ["Zr", 0.3776, 0.8737, 0.2285], ["Zr", 0.7122, 0.2722, 0.3787], ["O", 0.2752, 0.8751, 0.0994], ["Ba", 0.3889, 0.7072, 0.5305], ["Ba", 0.3044, 0.9937, 0.6697], ["O", 0.0438, 0.0952, 0.3017], ["Zr", 0.8571, 0.7254, 0.3236], ["O", 0.2865, 0.7932, 0.3429], ["Ba", 0.0773, 0.9154, 0.2105], ["Zr", 0.8544, 0.8469, 0.0217], ["O", 0.5169, 0.3929, 0.7677], ["Ba", 0.8597, 0.6413, 0.6977], ["O", 0.449, 0.5376, 0.3927], ["O", 0.4937, 0.8822, 0.8484], ["O", 0.8543, 0.6124, 0.4459], ["Zr", 0.4024, 0.7954, 0.9827], ["O", 0.9936, 0.6664, 0.2458], ["Zr", 0.5818, 0.8285, 0.7027], ["Ba", 0.9835, 0.2336, 0.1601], ["Zr", 0.2718, 0.3513, 0.0913], ["O", 0.7679, 0.4565, 0.6626], ["Ba", 0.5489, 0.4685, 0.2258], ["O", 0.9101, 0.2138, 0.9564], ["O", 0.2784, 0.7151, 0.9339], ["O", 0.3036, 0.5112, 0.639], ["Zr", 0.7584, 0.1765, 0.9147], ["O", 0.5418, 0.8973, 0.2604], ["Ba", 0.854, 0.9603, 0.7266], ["Ba", 0.9181, 0.0612, 0.4539], ["Zr", 0.6284, 0.7651, 0.1846], ["Zr", 0.8422, 0.3136, 0.6062], ["O", 0.2428, 0.3948, 0.9397], ["Ba", 0.2811, 0.5829, 0.2967], ["O", 0.6863, 0.3207, 0.9487], ["O", 0.927, 0.1663, 0.6366], ["Zr", 0.6739, 0.679, 0.9352], ["Ba", 0.6516, 0.9114, 0.4276], ["Ba", 0.354, 0.2396, 0.8263], ["Ba", 0.0432, 0.3819, 0.8664], ["O", 0.4618, 0.9698, 0.0413], ["O", 0.9986, 0.3766, 0.6234], ["O", 0.8573, 0.6996, 0.9612], ["O", 0.7564, 0.2578, 0.7556], ["O", 0.0708, 0.5588, 0.7303], ["O", 0.5697, 0.683, 0.6417], ["O", 0.3343, 0.0338, 0.2339], ["O", 0.71, 0.7861, 0.8074], ["O", 0.4131, 0.1736, 0.6413], ["O", 0.1408, 0.0885, 0.5413], ["Ba", 0.4212, 0.3567, 0.5323], ["Ba", 0.5379, 0.1241, 0.2016], ["O", 0.6558, 0.0701, 0.8234], ["O", 0.6752, 0.3122, 0.5344], ["Zr", 0.2973, 0.0518, 0.0535], ["O", 0.0019, 0.4516, 0.0544], ["O", 0.5517, 0.2863, 0.3394], ["O", 0.8006, 0.8218, 0.1812], ["O", 0.6766, 0.7089, 0.3308], ["Zr", 0.6712, 0.4002, 0.799], ["Zr", 0.1494, 0.4862, 0.6003], ["O", 0.7745, 0.3781, 0.2598], ["O", 0.3647, 0.4638, 0.14], ["O", 0.2824, 0.043, 0.8982], ["O", 0.6626, 0.6255, 0.1036], ["O", 0.3597, 0.2112, 0.0662], ["O", 0.7214, 0.5387, 0.8689], ["O", 0.4821, 0.9, 0.5949], ["O", 0.5087, 0.6731, 0.9284], ["O", 0.6649, 0.833, 0.0245], ["O", 0.6596, 0.0972, 0.0343], ["Ba", 0.0577, 0.0566, 0.9082], ["Ba", 0.6053, 0.1244, 0.6347], ["O", 0.9789, 0.8136, 0.671], ["O", 0.7203, 0.1104, 0.371], ["O", 0.7018, 0.9187, 0.6183], ["Ba", 0.1247, 0.748, 0.7902], ["O", 0.16, 0.3359, 0.2179], ["Ba", 0.8008, 0.4569, 0.0616], ["Ba", 0.0725, 0.6419, 0.0555], ["Zr", 0.6061, 0.971, 0.9476], ["Ba", 0.2199, 0.1716, 0.3528], ["O", 0.9069, 0.857, 0.3871], ["O", 0.0161, 0.8625, 0.0233], ["O", 0.2356, 0.7979, 0.6306], ["O", 0.4559, 0.7466, 0.1404], ["Ba", 0.9819, 0.4629, 0.3561], ["O", 0.1347, 0.5764, 0.469], ["O", 0.1442, 0.2117, 0.7639], ["Zr", 0.0929, 0.2196, 0.6191], ["Ba", 0.655, 0.5517, 0.4999], ["O", 0.8781, 0.2875, 0.4451]]}, "run_times": ["r²SCAN and HSE06 on the channel's crystal in our DFT code (4 atoms): 11 s on 16 vCPUs (Intel Xeon).", "melt, quench and vibrations of the glass with PET-MAD, 6 runs (96 atoms): 1,481 to 2,166 s each on 4 vCPUs (AMD EPYC).", "r²SCAN relaxation of the glass in our DFT code, 6 runs (96 atoms): 141 to 1,249 s each on 16 vCPUs (AMD EPYC, Intel Xeon).", "levels of the glass in our DFT code, once with HSE06 and twice with dielectric-dependent PBE0, 6 runs (96 atoms): 298 to 543 s each on 16 vCPUs (AMD EPYC, Intel Xeon).", "melt and quench of the insulator on the channel with PET-MAD, 10 runs (273 atoms): 632 to 1,555 s each on 16 vCPUs (AMD EPYC, Intel Xeon).", "r²SCAN relaxation of the stack in our DFT code, 10 runs (363 atoms): 518 to 1,378 s each on 16 vCPUs (AMD EPYC, Intel Xeon)."]}